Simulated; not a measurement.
{"formula": "Li2AgBi", "space_group": "F-43m", "property": "orbital make-up of the electronic states", "method": {"name": "r²SCAN, with Löwdin's projections of the states", "program": "our DFT code", "known_error": "In our tests on 61 crystals, our DFT code and VASP agreed within 0.05 eV on a centre and 1 point on a share nine times in ten, but another choice of orbitals often changes a share by 10 to 60% of itself, and typically moves a centre by 0.1 eV, or by 0.3 for an early metal's d and 0.7 for a metal's p."}, "notes": ["Our DFT code projects the states on free atoms' orbitals, made orthogonal by Löwdin's method, and our own script averages over energy, so counts and shares are approximate.", "A shell's centre is the mean energy of the middle 80% of its filled states, over all its element's atoms, and its marks are the means around their 10% and 90% points. Its count includes its share of the bonds, so a formally empty shell has one too.", "Energies are from the Fermi level, and states are counted down to −12 eV, or −17 for Bi 6s and Bi 6p. A shell may have gaps between its marks, so its centre is a mean and needn't be a level. Weight in a distant band can pull a mark far out, and the centre too.", "Densities of states are of both spins, and are converged to about 5%, except beside narrow peaks and in dips. Those at the Fermi level are averaged over about 0.1 eV, so beside a steep edge they take in its tail.", "The rest of the states lies in shells that aren't named, such as most elements' outer s, or in no orbital, as between the atoms. Most metals' empty p shells aren't projected on, so their neighbours' counts and shares take in part of that weight.", "These states are calculated without spin–orbit coupling, which would split Bi 6p."], "caution": "The crystal's structure or ground state is in some doubt; see the notes after the results.", "values": {"filled_shells": {"Ag 4d": {"electrons_per_atom": 9.9, "centre_eV": -5.56, "lower_mark_eV": -5.9, "upper_mark_eV": -4.7}, "Bi 6s": {"electrons_per_atom": 1.8, "centre_eV": -11.73, "lower_mark_eV": -12.0, "upper_mark_eV": -7.7}, "Bi 6p": {"electrons_per_atom": 4.5, "centre_eV": -3.15, "lower_mark_eV": -5.8, "upper_mark_eV": -1.2}}, "states_at_the_fermi_level_per_eV_per_atom": 0.008, "mean_states_per_eV_per_atom_in_ranges_from_the_fermi_level": {"−1.5 to 0 eV": 0.15, "−0.3 to 0 eV": 0.03, "0 to 0.3 eV": 0.011, "0 to 1.5 eV": 0.3}, "shares_at_the_fermi_level_percent": {"Bi 6p": 84, "Ag 4d": 11, "Bi 6s": 1, "the rest": 5}, "states_at_the_fermi_level_per_eV_per_atom_of_its_element": {"Ag 4d": 0.003, "Bi 6s": 0.0, "Bi 6p": 0.027}}, "structure": {"cell": {"a": 6.792}, "sites": [["Li", "4a", 0, 0, 0], ["Li", "4c", 0.25, 0.25, 0.25], ["Ag", "4b", 0.5, 0.5, 0.5], ["Bi", "4d", 0.75, 0.75, 0.75]], "relaxed_in": "r²SCAN", "starting_structure": "a measured one from the Crystallography Open Database"}, "ground_state": {"method": "r²SCAN", "program": "our DFT code", "energy_above_hull_meV_per_atom": 31, "magnetic_order": "none"}, "notes_on_the_results": {"notes": ["Within 1.5 eV of the Fermi level the density of states, per eV and atom and averaged over about 0.1 eV, is highest (0.67) at +1.05 eV. It stays above half of that from +0.78 to +1.48 eV. Within 1.5 eV of the Fermi level it is lowest (0.003) at +0.05 eV.", "The remaining notes are on the crystal's structure and ground state.", "Learned potentials relaxed some other structures of this formula and put them higher, and DFT didn't calculate them, so one may still be lower.", "The ground state's bands, in r²SCAN, touch or overlap only slightly, and that functional can close a real gap.", "Spin–orbit coupling takes the ground state's density of states at the Fermi level from 0.01 to 0.04 per eV per atom."]}, "run_times": {"this_property": ["Our DFT code, r²SCAN single point with density of states (4 atoms, 9×9×9 k-mesh, 17×17×17 k-mesh for the density of states): 11 s on 4 vCPUs (AMD EPYC)."]}}